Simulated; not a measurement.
{"formula": "SrF2", "space_group": "Fm-3m", "property": "the gap, split-off energies, and Rashba and valley splittings of an insulator", "method": {"name": "a study of the band edges with spin–orbit coupling, starting from the crystal as relaxed in r²SCAN", "program": "dft", "settings": {"functional": "r2SCAN"}, "run_in": "r²SCAN with spin–orbit coupling", "as_run": ["The DFT code calculated the crystal again in r²SCAN with spin–orbit coupling, self-consistently and with no atom moved."], "in_general": "The DFT code finds the band edges self-consistently with spin–orbit coupling, on the ground state's structure. A Rashba or other linear coefficient is half the slope at which the spins' branches part, from where time reversal joins them. In r²SCAN, split-off energies lie typically 5% under the measurements in Carrier and Wei (arXiv:cond-mat/0403409). One giant Rashba splitting matches Sakano's photoemission (arXiv:1205.3005). The gaps are too narrow. The DFT code gives the levels and spins. Our own scripts take their differences and slopes, and take the crystal field out of a split-off energy by Hopfield's model."}, "notes": ["The DFT code calculated the crystal again in r²SCAN with spin–orbit coupling, self-consistently and with no atom moved.", "The crystal has an inversion, which with time reversal keeps every level twofold, so no band's spins are split."], "structure": {"cell": {"a": 5.791}, "sites": [["Sr", "4a", 0, 0, 0], ["F", "8c", 0.25, 0.25, 0.25]], "relaxed_in": "r²SCAN", "starting_structure": "a measured one from the Crystallography Open Database"}, "values": {"band_gap_with_spin–orbit_coupling_in_r²SCAN_in_eV": 7.6, "split-off_energy_of_the_valence_edge_in_r²SCAN_in_eV": null, "spin_splitting_at_the_valence_edge_in_r²SCAN_in_meV": 0, "linear_coefficient_of_the_valence_edge's_spin_splitting_in_r²SCAN_in_eV_Å": 0, "share_of_Rashba's_pattern_in_the_valence_edge's_spins_in_r²SCAN_in_%": 0, "share_of_the_valence_edge's_spins_on_one_axis_in_r²SCAN_in_%": null, "overall_share_of_the_valence_edge's_spins_on_one_axis_in_r²SCAN_in_%": null, "split-off_energy_of_the_conduction_edge_in_r²SCAN_in_eV": null, "spin_splitting_at_the_conduction_edge_in_r²SCAN_in_meV": 0, "linear_coefficient_of_the_conduction_edge's_spin_splitting_in_r²SCAN_in_eV_Å": 0, "share_of_Rashba's_pattern_in_the_conduction_edge's_spins_in_r²SCAN_in_%": 0, "share_of_the_conduction_edge's_spins_on_one_axis_in_r²SCAN_in_%": null, "overall_share_of_the_conduction_edge's_spins_on_one_axis_in_r²SCAN_in_%": null, "valley_splitting_of_the_valence_edge_in_r²SCAN_in_meV": 0}, "notes_on_the_results": {"notes": ["Band gap with the coupling: 7.60 eV, indirect, from X to Γ, against 7.60 eV without it. At the conduction edge's k-point the direct gap is only 75 meV wider.", "Without the coupling, the valence edge at X has three levels within 272 meV. With it, the second pair of levels there lies 253 meV lower than the first, and the third 293 meV lower. The closest fit to one threefold level has a split-off energy of 56 meV. That doesn't count as a value, since unrelated levels can fit an energy so far under their spread by chance.", "Without the coupling, the conduction edge isn't a threefold level that lies clear of the other bands, so it gets no split-off energy."]}, "run_times": {"this_calculation": ["r²SCAN+SOC single point with band energies (3 atoms, 6×6×6 k-mesh, with a search for the band edges over many further k-points): 7 s on 4 vCPUs (Intel Xeon)."]}}